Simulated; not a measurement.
{"formula": "KMoO2(PO4)", "space_group": "Fddd", "property": "dielectric response", "method": {"name": "r²SCAN perturbation theory, at 0 K", "program": "dft", "known_error": "In our tests against measurements, in r²SCAN, electronic permittivities under 5, in transition metals' compounds, were typically 10% off (4 crystals), and static ones under 20 were 4% off (85, mostly measured at room temperature)."}, "notes": ["The indices and the reflectance, at normal incidence, hold well below the gap and above the vibrations, and the polarisability is by Clausius and Mossotti's relation. A single permittivity is a mean over directions, and the single index and the reflectance follow from the mean electronic permittivity. The principal indices are listed lowest first, and the birefringence is their spread.", "Tensors have x along a and y in the plane of a and b, and a Born tensor is that of the atom at its site's listed position, with a row for each direction of the field. An element's sites are numbered in the structure's order.", "The listed frequencies are harmonic, at Γ and transverse, with each degenerate set given once. Stability away from Γ wasn't calculated.", "The remaining notes are on the crystal's structure and ground state.", "In a wide-gap oxide of Ti, V, Nb, Ta, Mo or W, the gap in r²SCAN is typically 0 to 15% below the measured edge of absorption, by our tests."], "structure": {"origin_choice": 2, "cell": {"a": 11.142, "b": 12.373, "c": 15.503}, "sites": [["K", "16e", 0.3444, 0.125, 0.125], ["Mo", "16f", 0.125, 0.4029, 0.125], ["P", "16g", 0.125, 0.125, 0.4908], ["O", "32h", 0.0337, 0.0683, 0.4294], ["O", "32h", 0.0627, 0.0387, 0.7061], ["O", "32h", 0.0781, 0.3158, 0.2027]], "relaxed_in": "r²SCAN", "starting_structure": "a calculated one from the Materials Project"}, "values": {"static_permittivity": 9.49, "electronic_permittivity": 2.97, "ionic_permittivity": 6.52, "refractive_index": 1.72, "principal_refractive_indices": [1.661, 1.741, 1.769], "birefringence": 0.107, "reflectance_below_the_gap": 0.071, "electronic_polarisability_Å3_per_formula_unit": 12.6, "static_permittivity_tensor": [[12.3, 0, 0], [0, 6.54, 0], [0, 0, 9.59]], "electronic_permittivity_tensor": [[3.03, 0, 0], [0, 2.76, 0], [0, 0, 3.13]], "born_charges_e": [{"site": "K", "mean": 1.26, "tensor": [[1.17, 0, 0], [0, 1.23, 0.16], [0, 0.01, 1.37]]}, {"site": "Mo", "mean": 5.16, "tensor": [[5.63, 0, 1.25], [0, 4.16, 0], [0.75, 0, 5.69]]}, {"site": "P", "mean": 4.17, "tensor": [[4.33, 1.71, 0], [-0.28, 3.75, 0], [0, 0, 4.43]]}, {"site": "O1", "mean": -2.17, "tensor": [[-3.37, -0.44, -1.61], [-0.21, -1.17, -0.26], [-1.48, -0.19, -1.96]]}, {"site": "O2", "mean": -1.89, "tensor": [[-1.33, 0.24, -0.08], [-0.03, -2.28, -0.98], [-0.06, -1.16, -2.07]]}, {"site": "O3", "mean": -1.23, "tensor": [[-0.87, -0.3, 0.13], [-0.41, -1.12, 0.7], [0.39, 0.75, -1.71]]}], "infrared_active_frequencies_cm-1": [75, 80, 88, 90, 99, 99, 101, 125, 128, 155, 171, 180, 207, 226, 237, 262, 272, 283, 289, 318, 320, 340, 379, 408, 439, 566, 570, 579, 592, 602, 894, 912, 919, 933, 967, 992, 1039, 1116, 1164], "permittivity_that_each_adds": [0.21, 0.6, 0.03, 0.4, 0.3, 0.01, 0.26, 0.36, 0.08, 0.04, 0.1, 0.17, 0.11, 0.86, 0.19, 1.26, 0.18, 0.0, 0.17, 0.1, 0.03, 0.03, 0.0, 0.05, 0.07, 0.03, 0.04, 0.0, 0.06, 0.02, 0.25, 0.19, 0.04, 0.0, 0.07, 0.11, 0.05, 0.0, 0.04], "other_optical_frequencies_cm-1": [45, 57, 74, 79, 87, 88, 92, 98, 98, 109, 117, 124, 128, 144, 149, 160, 161, 166, 170, 172, 211, 219, 220, 233, 249, 262, 268, 273, 292, 300, 302, 315, 325, 334, 342, 394, 395, 397, 403, 413, 427, 465, 472, 475, 566, 567, 573, 576, 592, 621, 635, 906, 942, 945, 954, 959, 981, 983, 992, 998, 1000, 1043, 1048, 1109, 1134, 1162], "highest_polar_longitudinal_frequency_cm-1": 1202}, "ground_state": {"method": "r²SCAN", "program": "dft", "energy_above_hull_meV_per_atom": 0, "magnetic_order": "none"}, "notes_on_the_results": {"notes": ["Of the 6.52 that the ions add to the mean permittivity, 1.26 comes from the vibration at 262 cm⁻¹ (kinetic energy 60% O and 40% Mo), 0.86 from that at 226 cm⁻¹ (54% O and 40% Mo) and 0.60 from that at 80 cm⁻¹ (48% K and 45% O). The lowest vibration that adds 0.1 or more is at 75 cm⁻¹ (59% O, 28% Mo and 10% K), and adds 0.21. The polar vibrations' mean frequency, weighted by what each adds and taken over inverse squares, is 141 cm⁻¹.", "The lowest optical vibration's kinetic energy is 46% K, 37% O and 18% Mo, and the highest one's 60% O and 39% P.", "The structure's symmetry forbids piezoelectricity."]}, "run_times": {"this_property": ["r²SCAN DFPT Γ-point phonons, permittivity and Born charges with their ground state (36 atoms, 16 k-points, further k-points of its own for the field's response): 96 s on 16 vCPUs (AMD EPYC)."]}}